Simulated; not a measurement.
{"formula": "PrAl3(BO3)4", "space_group": "C2/c", "property": "shifts of the vibrations at Γ with pressure", "method": {"name": "harmonic modes at Γ, from force constants by perturbation theory in r²SCAN, in cells with 2% less and more volume, with the shape and atoms relaxed", "program": "Our DFT code, with our own scripts for the modes and their slopes", "known_error": "In our tests on 14 insulators without moments, half of 62 measured slopes, all under 10 cm⁻¹ per GPa, were met within 0.4, and nine in ten within 1.1."}, "notes": ["A Grüneisen parameter is −d ln ν/d ln V, and a slope is that times the frequency over the bulk modulus, both at zero pressure and 0 K.", "In our tests, two codes' Grüneisen parameters differed by up to 0.15 for lines above 170 cm⁻¹, and mostly by up to 0.4 for those from 90 to 150, and none under 90 was compared. For a line near 90 cm⁻¹ that pressure softens fast, they were −5.9 and −4.4.", "Polar modes are taken at their transverse frequencies.", "The cell's angles change too, so the axes' changes needn't add up to the volume's.", "Our tests of these vibrations against measurement had no crystal with a partly filled 4f shell in the core.", "The remaining notes are on the crystal's structure and ground state.", "Pr is calculated as trivalent, with its 4f electrons held in the core, so their moment and levels are left out. Its PAW file is pslibrary's, regenerated with an added f projector that was set by agreement with VASP.", "Pr's filled 4f level can really lie above the anions' bands, and narrow the gap greatly.", "The gap in r²SCAN is usually too narrow, unless a real 4f level lies inside it."], "values": {"highest_mode_slope_cm-1_per_GPa": 5.2, "highest_mode_gruneisen_parameter": 0.69, "least_gruneisen_parameter_of_modes_from_50_cm-1": -6.3, "modes": [{"frequency_cm-1": 58, "symmetry": "Bg", "allowed_in": "Raman", "gruneisen_parameter": -6.3, "slope_cm-1_per_GPa": -2.0, "kinetic_energy_and_motion": "Pr 74%, O 21%"}, {"frequency_cm-1": 82, "symmetry": "Bu", "allowed_in": "infrared", "gruneisen_parameter": -1.2, "slope_cm-1_per_GPa": -0.5, "kinetic_energy_and_motion": "O 43%, Pr 40%"}, {"frequency_cm-1": 90, "symmetry": "Ag", "allowed_in": "Raman", "gruneisen_parameter": 0.8, "slope_cm-1_per_GPa": 0.4, "kinetic_energy_and_motion": "Pr 87%"}, {"frequency_cm-1": 109, "symmetry": "Bg", "allowed_in": "Raman", "gruneisen_parameter": 0.6, "slope_cm-1_per_GPa": 0.3, "kinetic_energy_and_motion": "Pr 84%"}, {"frequency_cm-1": 110, "symmetry": "Au", "allowed_in": "infrared", "gruneisen_parameter": -0.3, "slope_cm-1_per_GPa": -0.2, "kinetic_energy_and_motion": "Pr 50%, O 37%"}, {"frequency_cm-1": 122, "symmetry": "Bu", "allowed_in": "infrared", "gruneisen_parameter": 0.0, "slope_cm-1_per_GPa": 0.0, "kinetic_energy_and_motion": "Pr 54%, O 34%"}, {"frequency_cm-1": 167, "symmetry": "Bu", "allowed_in": "infrared", "gruneisen_parameter": 0.5, "slope_cm-1_per_GPa": 0.4, "kinetic_energy_and_motion": "O 53%, Al 20%, Pr 17%"}, {"frequency_cm-1": 168, "symmetry": "Au", "allowed_in": "infrared", "gruneisen_parameter": 0.5, "slope_cm-1_per_GPa": 0.5, "kinetic_energy_and_motion": "O 55%, Al 31%; shifts BO₃ groups"}, {"frequency_cm-1": 174, "symmetry": "Ag", "allowed_in": "Raman", "gruneisen_parameter": 0.36, "slope_cm-1_per_GPa": 0.3, "kinetic_energy_and_motion": "O 61%, Al 29%"}, {"frequency_cm-1": 188, "symmetry": "Bg", "allowed_in": "Raman", "gruneisen_parameter": 0.79, "slope_cm-1_per_GPa": 0.8, "kinetic_energy_and_motion": "O 68%"}, {"frequency_cm-1": 204, "symmetry": "Ag", "allowed_in": "Raman", "gruneisen_parameter": 0.13, "slope_cm-1_per_GPa": 0.1, "kinetic_energy_and_motion": "O 82%"}, {"frequency_cm-1": 206, "symmetry": "Bg", "allowed_in": "Raman", "gruneisen_parameter": 0.21, "slope_cm-1_per_GPa": 0.2, "kinetic_energy_and_motion": "O 77%"}, {"frequency_cm-1": 208, "symmetry": "Au", "allowed_in": "infrared", "gruneisen_parameter": 0.03, "slope_cm-1_per_GPa": 0.0, "kinetic_energy_and_motion": "O 83%"}, {"frequency_cm-1": 229, "symmetry": "Au", "allowed_in": "infrared", "gruneisen_parameter": 0.79, "slope_cm-1_per_GPa": 1.0, "kinetic_energy_and_motion": "O 69%, Al 20%"}, {"frequency_cm-1": 231, "symmetry": "Bu", "allowed_in": "infrared", "gruneisen_parameter": 0.32, "slope_cm-1_per_GPa": 0.4, "kinetic_energy_and_motion": "O 90%; turns BO₃ groups"}, {"frequency_cm-1": 238, "symmetry": "Bg", "allowed_in": "Raman", "gruneisen_parameter": 0.5, "slope_cm-1_per_GPa": 0.6, "kinetic_energy_and_motion": "O 76%, Al 18%; turns BO₃ groups"}, {"frequency_cm-1": 244, "symmetry": "Ag", "allowed_in": "Raman", "gruneisen_parameter": 0.45, "slope_cm-1_per_GPa": 0.6, "kinetic_energy_and_motion": "O 74%; shifts BO₃ groups"}, {"frequency_cm-1": 249, "symmetry": "Bg", "allowed_in": "Raman", "gruneisen_parameter": 0.68, "slope_cm-1_per_GPa": 0.9, "kinetic_energy_and_motion": "O 68%, Al 21%"}, {"frequency_cm-1": 262, "symmetry": "Bu", "allowed_in": "infrared", "gruneisen_parameter": 0.61, "slope_cm-1_per_GPa": 0.8, "kinetic_energy_and_motion": "O 76%; shifts BO₃ groups"}, {"frequency_cm-1": 264, "symmetry": "Ag", "allowed_in": "Raman", "gruneisen_parameter": 0.25, "slope_cm-1_per_GPa": 0.3, "kinetic_energy_and_motion": "O 74%"}, {"frequency_cm-1": 270, "symmetry": "Bg", "allowed_in": "Raman", "gruneisen_parameter": 0.58, "slope_cm-1_per_GPa": 0.8, "kinetic_energy_and_motion": "O 82%"}, {"frequency_cm-1": 275, "symmetry": "Au", "allowed_in": "infrared", "gruneisen_parameter": 0.68, "slope_cm-1_per_GPa": 1.0, "kinetic_energy_and_motion": "O 62%, Al 29%"}, {"frequency_cm-1": 280, "symmetry": "Ag", "allowed_in": "Raman", "gruneisen_parameter": 1.13, "slope_cm-1_per_GPa": 1.7, "kinetic_energy_and_motion": "O 74%"}, {"frequency_cm-1": 291, "symmetry": "Bu", "allowed_in": "infrared", "gruneisen_parameter": 0.68, "slope_cm-1_per_GPa": 1.1, "kinetic_energy_and_motion": "O 68%, Al 26%; turns BO₃ groups"}, {"frequency_cm-1": 296, "symmetry": "Au", "allowed_in": "infrared", "gruneisen_parameter": 0.96, "slope_cm-1_per_GPa": 1.5, "kinetic_energy_and_motion": "O 79%"}, {"frequency_cm-1": 305, "symmetry": "Bu", "allowed_in": "infrared", "gruneisen_parameter": 0.42, "slope_cm-1_per_GPa": 0.7, "kinetic_energy_and_motion": "O 65%, Al 30%"}, {"frequency_cm-1": 305, "symmetry": "Bg", "allowed_in": "Raman", "gruneisen_parameter": 1.29, "slope_cm-1_per_GPa": 2.1, "kinetic_energy_and_motion": "O 70%, Al 18%"}, {"frequency_cm-1": 309, "symmetry": "Ag", "allowed_in": "Raman", "gruneisen_parameter": 0.52, "slope_cm-1_per_GPa": 0.9, "kinetic_energy_and_motion": "O 67%, Al 26%"}, {"frequency_cm-1": 313, "symmetry": "Au", "allowed_in": "infrared", "gruneisen_parameter": 0.74, "slope_cm-1_per_GPa": 1.2, "kinetic_energy_and_motion": "O 85%; turns BO₃ groups"}, {"frequency_cm-1": 313, "symmetry": "Bu", "allowed_in": "infrared", "gruneisen_parameter": 1.17, "slope_cm-1_per_GPa": 1.9, "kinetic_energy_and_motion": "O 58%, Al 34%"}, {"frequency_cm-1": 322, "symmetry": "Ag", "allowed_in": "Raman", "gruneisen_parameter": 0.3, "slope_cm-1_per_GPa": 0.5, "kinetic_energy_and_motion": "O 75%, Al 19%"}, {"frequency_cm-1": 333, "symmetry": "Bg", "allowed_in": "Raman", "gruneisen_parameter": 0.89, "slope_cm-1_per_GPa": 1.6, "kinetic_energy_and_motion": "O 63%, Al 31%"}, {"frequency_cm-1": 340, "symmetry": "Bg", "allowed_in": "Raman", "gruneisen_parameter": 0.53, "slope_cm-1_per_GPa": 1.0, "kinetic_energy_and_motion": "O 74%, Al 18%"}, {"frequency_cm-1": 346, "symmetry": "Ag", "allowed_in": "Raman", "gruneisen_parameter": 1.36, "slope_cm-1_per_GPa": 2.5, "kinetic_energy_and_motion": "O 64%, Al 22%"}, {"frequency_cm-1": 347, "symmetry": "Au", "allowed_in": "infrared", "gruneisen_parameter": 0.8, "slope_cm-1_per_GPa": 1.5, "kinetic_energy_and_motion": "O 66%, Al 24%"}, {"frequency_cm-1": 354, "symmetry": "Bg", "allowed_in": "Raman", "gruneisen_parameter": 1.67, "slope_cm-1_per_GPa": 3.2, "kinetic_energy_and_motion": "O 63%, B 15%"}, {"frequency_cm-1": 364, "symmetry": "Bu", "allowed_in": "infrared", "gruneisen_parameter": 1.24, "slope_cm-1_per_GPa": 2.4, "kinetic_energy_and_motion": "O 78%"}, {"frequency_cm-1": 373, "symmetry": "Ag", "allowed_in": "Raman", "gruneisen_parameter": 0.99, "slope_cm-1_per_GPa": 2.0, "kinetic_energy_and_motion": "O 58%, Al 39%"}, {"frequency_cm-1": 375, "symmetry": "Bu", "allowed_in": "infrared", "gruneisen_parameter": 0.77, "slope_cm-1_per_GPa": 1.5, "kinetic_energy_and_motion": "O 63%, Al 29%"}, {"frequency_cm-1": 376, "symmetry": "Au", "allowed_in": "infrared", "gruneisen_parameter": 1.69, "slope_cm-1_per_GPa": 3.4, "kinetic_energy_and_motion": "O 82%; turns BO₃ groups"}, {"frequency_cm-1": 382, "symmetry": "Bg", "allowed_in": "Raman", "gruneisen_parameter": 0.97, "slope_cm-1_per_GPa": 2.0, "kinetic_energy_and_motion": "Al 51%, O 40%"}, {"frequency_cm-1": 384, "symmetry": "Bu", "allowed_in": "infrared", "gruneisen_parameter": 1.1, "slope_cm-1_per_GPa": 2.3, "kinetic_energy_and_motion": "O 59%, Al 38%"}, {"frequency_cm-1": 390, "symmetry": "Ag", "allowed_in": "Raman", "gruneisen_parameter": 1.35, "slope_cm-1_per_GPa": 2.8, "kinetic_energy_and_motion": "O 78%"}, {"frequency_cm-1": 391, "symmetry": "Au", "allowed_in": "infrared", "gruneisen_parameter": 0.81, "slope_cm-1_per_GPa": 1.7, "kinetic_energy_and_motion": "O 64%, Al 29%"}, {"frequency_cm-1": 395, "symmetry": "Bg", "allowed_in": "Raman", "gruneisen_parameter": 1.2, "slope_cm-1_per_GPa": 2.5, "kinetic_energy_and_motion": "O 59%, Al 27%"}, {"frequency_cm-1": 404, "symmetry": "Bg", "allowed_in": "Raman", "gruneisen_parameter": 1.07, "slope_cm-1_per_GPa": 2.3, "kinetic_energy_and_motion": "O 66%, Al 23%"}, {"frequency_cm-1": 408, "symmetry": "Ag", "allowed_in": "Raman", "gruneisen_parameter": 1.96, "slope_cm-1_per_GPa": 4.3, "kinetic_energy_and_motion": "O 55%, Al 36%; stretches Al–O"}, {"frequency_cm-1": 412, "symmetry": "Bu", "allowed_in": "infrared", "gruneisen_parameter": 0.72, "slope_cm-1_per_GPa": 1.6, "kinetic_energy_and_motion": "O 63%, Al 19%, B 18%; shifts BO₃ groups"}, {"frequency_cm-1": 415, "symmetry": "Ag", "allowed_in": "Raman", "gruneisen_parameter": 0.74, "slope_cm-1_per_GPa": 1.6, "kinetic_energy_and_motion": "O 77%"}, {"frequency_cm-1": 420, "symmetry": "Au", "allowed_in": "infrared", "gruneisen_parameter": 1.39, "slope_cm-1_per_GPa": 3.1, "kinetic_energy_and_motion": "O 85%; turns BO₃ groups"}, {"frequency_cm-1": 429, "symmetry": "Bg", "allowed_in": "Raman", "gruneisen_parameter": 1.68, "slope_cm-1_per_GPa": 3.8, "kinetic_energy_and_motion": "O 54%, Al 42%; stretches Al–O"}, {"frequency_cm-1": 440, "symmetry": "Bu", "allowed_in": "infrared", "gruneisen_parameter": 2.27, "slope_cm-1_per_GPa": 5.3, "kinetic_energy_and_motion": "O 66%, Al 23%; stretches Al–O"}, {"frequency_cm-1": 441, "symmetry": "Au", "allowed_in": "infrared", "gruneisen_parameter": 2.26, "slope_cm-1_per_GPa": 5.3, "kinetic_energy_and_motion": "O 58%, Al 30%; stretches Al–O"}, {"frequency_cm-1": 452, "symmetry": "Au", "allowed_in": "infrared", "gruneisen_parameter": 1.53, "slope_cm-1_per_GPa": 3.7, "kinetic_energy_and_motion": "O 69%, Al 19%; stretches Al–O"}, {"frequency_cm-1": 454, "symmetry": "Bg", "allowed_in": "Raman", "gruneisen_parameter": 2.24, "slope_cm-1_per_GPa": 5.4, "kinetic_energy_and_motion": "O 63%, Al 21%, B 16%; stretches Al–O"}, {"frequency_cm-1": 456, "symmetry": "Ag", "allowed_in": "Raman", "gruneisen_parameter": 2.04, "slope_cm-1_per_GPa": 5.0, "kinetic_energy_and_motion": "O 65%, Al 19%, B 15%; stretches Al–O"}, {"frequency_cm-1": 468, "symmetry": "Bu", "allowed_in": "infrared", "gruneisen_parameter": 2.23, "slope_cm-1_per_GPa": 5.6, "kinetic_energy_and_motion": "O 47%, Al 46%; stretches Al–O"}, {"frequency_cm-1": 474, "symmetry": "Ag", "allowed_in": "Raman", "gruneisen_parameter": 2.27, "slope_cm-1_per_GPa": 5.7, "kinetic_energy_and_motion": "O 45%, Al 42%; stretches Al–O"}, {"frequency_cm-1": 474, "symmetry": "Bu", "allowed_in": "infrared", "gruneisen_parameter": 1.89, "slope_cm-1_per_GPa": 4.8, "kinetic_energy_and_motion": "O 57%, Al 37%; stretches Al–O"}, {"frequency_cm-1": 483, "symmetry": "Bg", "allowed_in": "Raman", "gruneisen_parameter": 1.45, "slope_cm-1_per_GPa": 3.7, "kinetic_energy_and_motion": "Al 69%, O 24%; stretches Al–O"}, {"frequency_cm-1": 489, "symmetry": "Au", "allowed_in": "infrared", "gruneisen_parameter": 2.13, "slope_cm-1_per_GPa": 5.6, "kinetic_energy_and_motion": "O 50%, Al 46%; stretches Al–O"}, {"frequency_cm-1": 491, "symmetry": "Bu", "allowed_in": "infrared", "gruneisen_parameter": 2.11, "slope_cm-1_per_GPa": 5.5, "kinetic_energy_and_motion": "Al 51%, O 45%; stretches Al–O"}, {"frequency_cm-1": 501, "symmetry": "Bg", "allowed_in": "Raman", "gruneisen_parameter": 2.1, "slope_cm-1_per_GPa": 5.6, "kinetic_energy_and_motion": "O 49%, Al 45%; stretches Al–O"}, {"frequency_cm-1": 512, "symmetry": "Au", "allowed_in": "infrared", "gruneisen_parameter": 1.01, "slope_cm-1_per_GPa": 2.8, "kinetic_energy_and_motion": "Al 46%, O 42%"}, {"frequency_cm-1": 516, "symmetry": "Ag", "allowed_in": "Raman", "gruneisen_parameter": 1.96, "slope_cm-1_per_GPa": 5.4, "kinetic_energy_and_motion": "O 64%, Al 31%; stretches Al–O"}, {"frequency_cm-1": 528, "symmetry": "Bu", "allowed_in": "infrared", "gruneisen_parameter": 1.77, "slope_cm-1_per_GPa": 5.0, "kinetic_energy_and_motion": "O 54%, Al 44%; stretches Al–O"}, {"frequency_cm-1": 533, "symmetry": "Bg", "allowed_in": "Raman", "gruneisen_parameter": 1.87, "slope_cm-1_per_GPa": 5.3, "kinetic_energy_and_motion": "O 65%, Al 24%; stretches Al–O"}, {"frequency_cm-1": 533, "symmetry": "Au", "allowed_in": "infrared", "gruneisen_parameter": 1.57, "slope_cm-1_per_GPa": 4.5, "kinetic_energy_and_motion": "O 56%, Al 30%; stretches Al–O"}, {"frequency_cm-1": 546, "symmetry": "Ag", "allowed_in": "Raman", "gruneisen_parameter": 1.97, "slope_cm-1_per_GPa": 5.8, "kinetic_energy_and_motion": "O 57%, Al 37%; stretches Al–O"}, {"frequency_cm-1": 603, "symmetry": "Au", "allowed_in": "infrared", "gruneisen_parameter": 0.67, "slope_cm-1_per_GPa": 2.2, "kinetic_energy_and_motion": "O 87%; bends BO₃ groups"}, {"frequency_cm-1": 606, "symmetry": "Bu", "allowed_in": "infrared", "gruneisen_parameter": 0.88, "slope_cm-1_per_GPa": 2.8, "kinetic_energy_and_motion": "O 81%; bends BO₃ groups"}, {"frequency_cm-1": 612, "symmetry": "Bg", "allowed_in": "Raman", "gruneisen_parameter": 0.61, "slope_cm-1_per_GPa": 2.0, "kinetic_energy_and_motion": "O 84%; bends BO₃ groups"}, {"frequency_cm-1": 636, "symmetry": "Bu", "allowed_in": "infrared", "gruneisen_parameter": 0.69, "slope_cm-1_per_GPa": 2.3, "kinetic_energy_and_motion": "O 83%; bends BO₃ groups"}, {"frequency_cm-1": 636, "symmetry": "Ag", "allowed_in": "Raman", "gruneisen_parameter": 0.68, "slope_cm-1_per_GPa": 2.3, "kinetic_energy_and_motion": "O 83%; bends BO₃ groups"}, {"frequency_cm-1": 650, "symmetry": "Bg", "allowed_in": "Raman", "gruneisen_parameter": 0.65, "slope_cm-1_per_GPa": 2.3, "kinetic_energy_and_motion": "O 85%; bends BO₃ groups"}, {"frequency_cm-1": 656, "symmetry": "Au", "allowed_in": "infrared", "gruneisen_parameter": 0.74, "slope_cm-1_per_GPa": 2.6, "kinetic_energy_and_motion": "O 91%; bends BO₃ groups"}, {"frequency_cm-1": 657, "symmetry": "Ag", "allowed_in": "Raman", "gruneisen_parameter": 0.56, "slope_cm-1_per_GPa": 1.9, "kinetic_energy_and_motion": "O 81%, B 15%; bends BO₃ groups"}, {"frequency_cm-1": 667, "symmetry": "Bu", "allowed_in": "infrared", "gruneisen_parameter": 0.4, "slope_cm-1_per_GPa": 1.4, "kinetic_energy_and_motion": "O 65%, B 29%; bends BO₃ groups"}, {"frequency_cm-1": 678, "symmetry": "Bg", "allowed_in": "Raman", "gruneisen_parameter": 0.55, "slope_cm-1_per_GPa": 2.0, "kinetic_energy_and_motion": "O 72%, B 23%; bends BO₃ groups"}, {"frequency_cm-1": 684, "symmetry": "Bu", "allowed_in": "infrared", "gruneisen_parameter": 0.25, "slope_cm-1_per_GPa": 0.9, "kinetic_energy_and_motion": "O 60%, B 37%; bends BO₃ groups"}, {"frequency_cm-1": 692, "symmetry": "Ag", "allowed_in": "Raman", "gruneisen_parameter": 0.6, "slope_cm-1_per_GPa": 2.2, "kinetic_energy_and_motion": "O 83%, B 15%; bends BO₃ groups"}, {"frequency_cm-1": 694, "symmetry": "Au", "allowed_in": "infrared", "gruneisen_parameter": 0.5, "slope_cm-1_per_GPa": 1.8, "kinetic_energy_and_motion": "O 76%, B 23%; bends BO₃ groups"}, {"frequency_cm-1": 697, "symmetry": "Ag", "allowed_in": "Raman", "gruneisen_parameter": 0.52, "slope_cm-1_per_GPa": 1.9, "kinetic_energy_and_motion": "O 75%, B 20%; bends BO₃ groups"}, {"frequency_cm-1": 699, "symmetry": "Bg", "allowed_in": "Raman", "gruneisen_parameter": 0.72, "slope_cm-1_per_GPa": 2.7, "kinetic_energy_and_motion": "O 76%, B 15%; bends BO₃ groups"}, {"frequency_cm-1": 701, "symmetry": "Au", "allowed_in": "infrared", "gruneisen_parameter": 0.46, "slope_cm-1_per_GPa": 1.7, "kinetic_energy_and_motion": "O 66%, B 29%; bends BO₃ groups"}, {"frequency_cm-1": 712, "symmetry": "Bu", "allowed_in": "infrared", "gruneisen_parameter": 0.43, "slope_cm-1_per_GPa": 1.6, "kinetic_energy_and_motion": "O 63%, B 33%; bends BO₃ groups"}, {"frequency_cm-1": 725, "symmetry": "Bg", "allowed_in": "Raman", "gruneisen_parameter": 0.11, "slope_cm-1_per_GPa": 0.4, "kinetic_energy_and_motion": "B 52%, O 44%; bends BO₃ groups"}, {"frequency_cm-1": 742, "symmetry": "Ag", "allowed_in": "Raman", "gruneisen_parameter": 0.17, "slope_cm-1_per_GPa": 0.7, "kinetic_energy_and_motion": "B 52%, O 46%; bends BO₃ groups"}, {"frequency_cm-1": 760, "symmetry": "Au", "allowed_in": "infrared", "gruneisen_parameter": 0.28, "slope_cm-1_per_GPa": 1.1, "kinetic_energy_and_motion": "O 49%, B 48%; bends BO₃ groups"}, {"frequency_cm-1": 762, "symmetry": "Bu", "allowed_in": "infrared", "gruneisen_parameter": 0.03, "slope_cm-1_per_GPa": 0.1, "kinetic_energy_and_motion": "B 64%, O 35%; bends BO₃ groups"}, {"frequency_cm-1": 769, "symmetry": "Bg", "allowed_in": "Raman", "gruneisen_parameter": 0.09, "slope_cm-1_per_GPa": 0.4, "kinetic_energy_and_motion": "B 62%, O 36%; bends BO₃ groups"}, {"frequency_cm-1": 770, "symmetry": "Ag", "allowed_in": "Raman", "gruneisen_parameter": 0.08, "slope_cm-1_per_GPa": 0.3, "kinetic_energy_and_motion": "B 60%, O 40%; bends BO₃ groups"}, {"frequency_cm-1": 794, "symmetry": "Au", "allowed_in": "infrared", "gruneisen_parameter": 0.28, "slope_cm-1_per_GPa": 1.2, "kinetic_energy_and_motion": "B 50%, O 42%; bends BO₃ groups"}, {"frequency_cm-1": 956, "symmetry": "Bu", "allowed_in": "infrared", "gruneisen_parameter": 0.74, "slope_cm-1_per_GPa": 3.8, "kinetic_energy_and_motion": "O 97%; stretches B–O symmetrically"}, {"frequency_cm-1": 959, "symmetry": "Au", "allowed_in": "infrared", "gruneisen_parameter": 0.73, "slope_cm-1_per_GPa": 3.7, "kinetic_energy_and_motion": "O 98%; stretches B–O symmetrically"}, {"frequency_cm-1": 974, "symmetry": "Ag", "allowed_in": "Raman", "gruneisen_parameter": 0.73, "slope_cm-1_per_GPa": 3.8, "kinetic_energy_and_motion": "O 98%; stretches B–O symmetrically"}, {"frequency_cm-1": 987, "symmetry": "Bg", "allowed_in": "Raman", "gruneisen_parameter": 0.74, "slope_cm-1_per_GPa": 3.9, "kinetic_energy_and_motion": "O 97%; stretches B–O symmetrically"}, {"frequency_cm-1": 1001, "symmetry": "Bu", "allowed_in": "infrared", "gruneisen_parameter": 0.73, "slope_cm-1_per_GPa": 3.9, "kinetic_energy_and_motion": "O 97%; stretches B–O symmetrically"}, {"frequency_cm-1": 1006, "symmetry": "Bg", "allowed_in": "Raman", "gruneisen_parameter": 0.75, "slope_cm-1_per_GPa": 4.0, "kinetic_energy_and_motion": "O 98%; stretches B–O symmetrically"}, {"frequency_cm-1": 1023, "symmetry": "Au", "allowed_in": "infrared", "gruneisen_parameter": 0.78, "slope_cm-1_per_GPa": 4.2, "kinetic_energy_and_motion": "O 96%; stretches B–O symmetrically"}, {"frequency_cm-1": 1029, "symmetry": "Ag", "allowed_in": "Raman", "gruneisen_parameter": 0.74, "slope_cm-1_per_GPa": 4.1, "kinetic_energy_and_motion": "O 99%; stretches B–O symmetrically"}, {"frequency_cm-1": 1225, "symmetry": "Bu", "allowed_in": "infrared", "gruneisen_parameter": 0.74, "slope_cm-1_per_GPa": 4.8, "kinetic_energy_and_motion": "B 74%, O 25%; stretches B–O antisymmetrically"}, {"frequency_cm-1": 1228, "symmetry": "Au", "allowed_in": "infrared", "gruneisen_parameter": 0.74, "slope_cm-1_per_GPa": 4.8, "kinetic_energy_and_motion": "B 72%, O 27%; stretches B–O antisymmetrically"}, {"frequency_cm-1": 1246, "symmetry": "Bg", "allowed_in": "Raman", "gruneisen_parameter": 0.68, "slope_cm-1_per_GPa": 4.5, "kinetic_energy_and_motion": "B 69%, O 30%; stretches B–O antisymmetrically"}, {"frequency_cm-1": 1250, "symmetry": "Ag", "allowed_in": "Raman", "gruneisen_parameter": 0.69, "slope_cm-1_per_GPa": 4.6, "kinetic_energy_and_motion": "B 69%, O 30%; stretches B–O antisymmetrically"}, {"frequency_cm-1": 1260, "symmetry": "Au", "allowed_in": "infrared", "gruneisen_parameter": 0.76, "slope_cm-1_per_GPa": 5.1, "kinetic_energy_and_motion": "B 73%, O 27%; stretches B–O antisymmetrically"}, {"frequency_cm-1": 1265, "symmetry": "Bu", "allowed_in": "infrared", "gruneisen_parameter": 0.74, "slope_cm-1_per_GPa": 5.0, "kinetic_energy_and_motion": "B 69%, O 31%; stretches B–O antisymmetrically"}, {"frequency_cm-1": 1274, "symmetry": "Ag", "allowed_in": "Raman", "gruneisen_parameter": 0.75, "slope_cm-1_per_GPa": 5.1, "kinetic_energy_and_motion": "B 71%, O 28%; stretches B–O antisymmetrically"}, {"frequency_cm-1": 1295, "symmetry": "Bg", "allowed_in": "Raman", "gruneisen_parameter": 0.75, "slope_cm-1_per_GPa": 5.2, "kinetic_energy_and_motion": "B 74%, O 25%; stretches B–O antisymmetrically"}, {"frequency_cm-1": 1295, "symmetry": "Bg", "allowed_in": "Raman", "gruneisen_parameter": 0.72, "slope_cm-1_per_GPa": 5.0, "kinetic_energy_and_motion": "B 67%, O 32%; stretches B–O antisymmetrically"}, {"frequency_cm-1": 1297, "symmetry": "Ag", "allowed_in": "Raman", "gruneisen_parameter": 0.74, "slope_cm-1_per_GPa": 5.2, "kinetic_energy_and_motion": "B 73%, O 26%; stretches B–O antisymmetrically"}, {"frequency_cm-1": 1305, "symmetry": "Bu", "allowed_in": "infrared", "gruneisen_parameter": 0.71, "slope_cm-1_per_GPa": 4.9, "kinetic_energy_and_motion": "B 69%, O 30%; stretches B–O antisymmetrically"}, {"frequency_cm-1": 1328, "symmetry": "Au", "allowed_in": "infrared", "gruneisen_parameter": 0.72, "slope_cm-1_per_GPa": 5.1, "kinetic_energy_and_motion": "B 70%, O 29%; stretches B–O antisymmetrically"}, {"frequency_cm-1": 1373, "symmetry": "Bu", "allowed_in": "infrared", "gruneisen_parameter": 0.71, "slope_cm-1_per_GPa": 5.2, "kinetic_energy_and_motion": "B 72%, O 28%; stretches B–O antisymmetrically"}, {"frequency_cm-1": 1384, "symmetry": "Ag", "allowed_in": "Raman", "gruneisen_parameter": 0.71, "slope_cm-1_per_GPa": 5.2, "kinetic_energy_and_motion": "B 71%, O 28%; stretches B–O antisymmetrically"}, {"frequency_cm-1": 1392, "symmetry": "Bg", "allowed_in": "Raman", "gruneisen_parameter": 0.69, "slope_cm-1_per_GPa": 5.2, "kinetic_energy_and_motion": "B 70%, O 29%; stretches B–O antisymmetrically"}, {"frequency_cm-1": 1412, "symmetry": "Au", "allowed_in": "infrared", "gruneisen_parameter": 0.69, "slope_cm-1_per_GPa": 5.2, "kinetic_energy_and_motion": "B 70%, O 30%; stretches B–O antisymmetrically"}], "bulk_modulus_GPa": 187, "percent_change_of_axes_for_1_percent_of_volume": {"a": 0.39, "b": 0.2, "c": 0.49}}, "structure": {"cell": {"a": 7.282, "b": 9.377, "c": 11.157, "beta": 103.49}, "sites": [["Pr", "4e", 0, 0.0379, 0.25], ["Al", "4e", 0, 0.5899, 0.25], ["Al", "8f", 0.0556, 0.251, 0.5286], ["B", "8f", 0.1925, 0.3159, 0.2222], ["B", "8f", 0.2478, 0.4709, 0.9938], ["O", "8f", 0.0614, 0.2454, 0.1365], ["O", "8f", 0.0941, 0.3982, 0.9252], ["O", "8f", 0.0964, 0.0999, 0.9402], ["O", "8f", 0.1604, 0.2622, 0.7055], ["O", "8f", 0.1861, 0.4584, 0.2432], ["O", "8f", 0.2489, 0.1189, 0.4958]], "relaxed_in": "r²SCAN", "starting_structure": "a calculated one from the Materials Project"}, "ground_state": {"method": "r²SCAN", "program": "our DFT code", "energy_above_hull_meV_per_atom": 0, "magnetic_order_without_4f_moments": "none"}, "notes_on_the_results": {"notes": ["A separate calculation of its harmonic spectrum, by frozen waves, found no imaginary mode at its own wavevectors."]}, "run_times": {"this_property": ["Our DFT code, r²SCAN relaxation in a fixed cell, 7 runs (40 atoms, 120 k-points): from 23 s (3 steps) to 47 s (5 steps) on 16 vCPUs (AMD EPYC), summing to 3.7 min.", "Our DFT code, r²SCAN DFPT Γ-point phonons with their ground state, 3 runs (40 atoms, 30 k-points): 8.4 to 23 min each on 16 vCPUs, summing to 54 min.", "Together these used 15 vCPU-hours."]}}